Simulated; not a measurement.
{"formula": "SrLa2SnO", "space_group": "P4/mmm", "property": "Mössbauer parameters", "of": {"nucleus": "119Sn"}, "method": {"name": "r²SCAN+rVV10", "program": "dft", "known_error": "In our tests its isomer shifts missed 27 measured ones by 0.12 mm/s on average, and its splittings were typically a quarter off, and too large for tin(II)."}, "notes": ["The parameters are for atoms at rest. Velocities are for the γ ray of 23.87 keV. The splitting has the sign of eQVzz, for the excited level's tabulated quadrupole moment Q of −132 mb (Stone, IAEA, INDC(NDS)-0833, 2021).", "The isomer shift is against CaSnO₃ or SnO₂, from the density at the nucleus by a straight line that is fitted to the measured shifts of 27 sites. How well it ranks similar crystals hasn't been tested.", "Spin–orbit coupling is left out, which can move the gradients at and beside Sn. In our tests it moved some heavy elements' by next to nothing, and Bi's in Bi₂Se₃ by over half."], "caution": "Some of these results are doubtful; see the notes after them.", "values": {"sites": {"Sn": {"isomer_shift_mm_per_s": 1.74, "quadrupole_splitting_mm_per_s": 0.01}}}, "structure": {"cell": {"a": 5.035, "c": 5.105}, "sites": [["Sr", "1a", 0, 0, 0], ["La", "2e", 0, 0.5, 0.5], ["Sn", "1c", 0.5, 0.5, 0], ["O", "1b", 0, 0, 0.5]], "relaxed_in": "r²SCAN+rVV10", "starting_structure": "a calculated one from the Alexandria database"}, "ground_state": {"method": "r²SCAN+rVV10", "program": "dft", "energy_above_hull_meV_per_atom": 65, "magnetic_order": "none"}, "notes_on_the_results": {"notes": ["At Sn, a coarser mesh of k-points changes the quadrupole splitting by 0.01 mm/s.", "So its gradient, in 10²¹ V/m², isn't given as a value: Vzz = −0.060 along c and η = 0.", "By Löwdin's projections, Sn's valence shell holds 1.32 s and 3.09 p electrons, of which the p orbital along the axis of Vzz holds 1.01 electrons, and the two across it 1.04 each on average. These counts move charge from anions to cations, so they compare only between sites with like neighbours, and to about 0.03 electron. In our tests an imbalance of under 0.2 electron followed the gradient poorly. In a few test crystals an s electron was worth about +3.6 mm/s of shift, and a p electron −0.4."]}, "run_times": {"this_property": ["r²SCAN+rVV10 single point with electric field gradients (5 atoms, 3,136 k-points): 10 s on 16 vCPUs (AMD EPYC).", "r²SCAN+rVV10 single point with electric field gradients (5 atoms, 1,458 k-points): 13 s on 4 vCPUs (AMD EPYC).", "r²SCAN+rVV10 single point (5 atoms, 686 k-points): 11 s on 4 vCPUs (AMD EPYC).", "Together these used 4.3 vCPU-minutes."]}}